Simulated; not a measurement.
{"formula": "Ag4Bi3InS8", "space_group": "R-3m", "property": "orbital make-up of the electronic states", "method": {"name": "r²SCAN, with Löwdin's projections of the states", "program": "our DFT code", "known_error": "In our tests on 61 crystals, our DFT code and VASP agreed within 0.05 eV on a centre and 1 point on a share nine times in ten, but another choice of orbitals often changes a share by 10 to 60% of itself, and typically moves a centre by 0.1 eV, or by 0.3 for an early metal's d and 0.7 for a metal's p."}, "notes": ["Our DFT code projects the states on free atoms' orbitals, made orthogonal by Löwdin's method, and our own script averages over energy, so counts and shares are approximate.", "A shell's centre is the mean energy of the middle 80% of its filled states, over all its element's atoms, and its marks are the means around their 10% and 90% points. Its count includes its share of the bonds, so a formally empty shell has one too.", "Energies are from the Fermi level, and states are counted down to −12 eV, or −17 for Bi 6s, Bi 6p, In 5s, In 5p and S 3p. A shell may have gaps between its marks, so its centre is a mean and needn't be a level. Weight in a distant band can pull a mark far out, and the centre too.", "Densities of states are of both spins, and are converged to about 5%, except beside narrow peaks and in dips. Those at the Fermi level are averaged over about 0.1 eV, so beside a steep edge they take in its tail.", "The rest of the states lies in shells that aren't named, such as most elements' outer s, or in no orbital, as between the atoms. Most metals' empty p shells aren't projected on, so their neighbours' counts and shares take in part of that weight.", "These states are calculated without spin–orbit coupling, which would split Bi 6p and In 5p.", "The remaining notes are on the crystal's structure and ground state.", "r²SCAN puts Cu's and Ag's filled d levels too high, so such a compound's gap is typically 0.6 to 1.1 eV too narrow, and can close."], "structure": {"cell": {"a": 7.938, "c": 19.074}, "sites": [["Ag", "3a", 0, 0, 0], ["Ag", "9e", 0.5, 0, 0], ["Bi", "9d", 0.5, 0, 0.5], ["In", "3b", 0, 0, 0.5], ["S", "6c", 0, 0, 0.2526], ["S", "18h", 0.1592, 0.8408, 0.5831]], "relaxed_in": "r²SCAN", "starting_structure": "a calculated one from the Alexandria database"}, "values": {"filled_shells": {"Ag 4d": {"electrons_per_atom": 9.9, "centre_eV": -3.44, "lower_mark_eV": -4.6, "upper_mark_eV": -1.9}, "Bi 6s": {"electrons_per_atom": 2.0, "centre_eV": -10.47, "lower_mark_eV": -14.2, "upper_mark_eV": -3.1}, "Bi 6p": {"electrons_per_atom": 2.2, "centre_eV": null, "lower_mark_eV": null, "upper_mark_eV": -1.6}, "In 5s": {"electrons_per_atom": 1.0, "centre_eV": -6.37, "lower_mark_eV": -13.0, "upper_mark_eV": -3.0}, "In 5p": {"electrons_per_atom": 1.5, "centre_eV": null, "lower_mark_eV": null, "upper_mark_eV": -1.9}, "S 3p": {"electrons_per_atom": 4.8, "centre_eV": -3.18, "lower_mark_eV": -5.6, "upper_mark_eV": -1.0}}, "states_at_the_fermi_level_per_eV_per_atom": 0.041, "mean_states_per_eV_per_atom_in_ranges_from_the_fermi_level": {"−1.5 to 0 eV": 0.48, "−0.3 to 0 eV": 0.19, "0 to 0.3 eV": 0.014, "0 to 1.5 eV": 0.071}, "shares_at_the_fermi_level_percent": {"S 3p": 62, "Ag 4d": 17, "Bi 6s": 8, "In 5s": 4, "Bi 6p": 1, "the rest": 7}, "states_at_the_fermi_level_per_eV_per_atom_of_its_element": {"Ag 4d": 0.028, "Bi 6s": 0.017, "Bi 6p": 0.002, "In 5s": 0.027, "In 5p": 0.003, "S 3p": 0.051}}, "ground_state": {"method": "r²SCAN", "program": "our DFT code", "energy_above_hull_meV_per_atom": 28, "magnetic_order": "none"}, "notes_on_the_results": {"notes": ["Part of Bi 6p lies far down, among the s bands, which pull its lower mark down to −12.6 eV, and can pull its centre too, which comes out at −4.89 eV, so neither is given as a value.", "Part of In 5p lies far down, among the s bands, which pull its lower mark down to −13.8 eV, and can pull its centre too, which comes out at −7.23 eV, so neither is given as a value.", "Within 1.5 eV of the Fermi level the density of states, per eV and atom and averaged over about 0.1 eV, is highest (0.69) at −1.15 eV. Within 1.5 eV of the Fermi level it is lowest (0.013) at +0.20 eV.", "The remaining notes are on the crystal's structure and ground state.", "The crystal's relaxation began in space group C2/m with 16 atoms in the primitive cell, and ended within 0.03 Å of the higher symmetry of space group R-3m."]}, "run_times": {"this_property": ["Our DFT code, r²SCAN single point with density of states (16 atoms, 6×6×6 k-mesh, 10×10×10 k-mesh for the density of states): 95 s on 16 vCPUs (AMD EPYC)."]}}